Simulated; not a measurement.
{"formula": "MgVO(AsO4)", "space_group": "P2_12_12_1", "property": "relaxed structure and formation energy", "method": {"name": "r²SCAN", "program": "dft", "known_error": "On oxides and halides in our tests, it missed measured formation enthalpies by 0.07 eV per atom and volumes by 1% on average. Its competing phases and elements may have used any of our builds. Put on one zero, their energies agreed within 0.13 meV per atom in nine of ten, but about one magnetic run in fifty ended in another state."}, "notes": ["The hull is built from a list of measured and predicted phases of these elements, in the same method. Most of those were relaxed by a learned potential and then loosely by DFT, which in a few left the potential's cell as it was.", "In our tests the cohesive energies of 22 transition metals missed by 0.4 eV per atom on average, and a compound carries its elements' errors in proportion.", "A label such as O1 counts that element's sites, in the structure's order.", "Its gap is called direct or indirect in the zone of the magnetic cell, which is twice as large as the crystal's primitive cell and folds its bands.", "r²SCAN can choose the wrong magnetic order, or give one to a crystal that really has none."], "caution": "Some of these results are doubtful; see the notes after them.", "values": {"formation_energy_eV_per_atom": -2.141, "energy_above_hull_meV_per_atom": 167, "cohesive_energy_eV_per_atom": 5.07, "band_gap_eV": 0.86, "gap_is_direct": true, "least_direct_gap_eV": 0.86, "density_g_per_cm3": 3.77, "volume_Å3_per_atom": 12.66, "magnetic_order": "antiferromagnetic", "kind_of_order_is_decided_in_this_method": true, "net_moment_μB_per_formula_unit": 0.0, "dimensions_of_bonding": 3, "is_polar": false, "nearest_neighbours_Å": {"As–O": 1.67, "V–O": 1.87, "Mg–O": 1.94}, "neighbours": {"Mg": "4 O (2 at 1.94, 1 at 2.07 and 1 at 2.12 Å) [MgO₄, with angles of 78 to 138°]", "V": "6 O at 1.87 to 2.10 Å [VO₆ octahedron, uneven bonds, angles 78 to 99°]", "As": "4 O at 1.67 to 1.71 Å [AsO₄ tetrahedron, angles 102 to 115°]", "O1": "2 V at 1.87 and 1.98 Å and 1 Mg at 1.94 Å", "O2": "1 As at 1.70 Å and 2 V at 2.06 and 2.09 Å", "O3": "1 As at 1.67 Å and 1 Mg at 1.94 Å", "O4 and O5": "1 As at 1.69 to 1.71 Å, 1 V at 2.04 to 2.10 Å and 1 Mg at 2.07 to 2.12 Å"}, "shortest_distances_of_other_pairs_Å": {"Mg–V": 2.92, "V–V": 3.02}, "lowest_mixture_of_other_formulas": [{"formula": "Mg2V2O7", "space_group": "P2_1/c", "share_of_atoms": 0.688, "formation_energy_eV_per_atom": -2.782, "structure_is_from": "the Materials Project"}, {"formula": "As2O3", "space_group": "P2_1/c", "share_of_atoms": 0.312, "formation_energy_eV_per_atom": -1.265, "structure_is_from": "the Materials Project"}], "energy_above_that_mixture_meV_per_atom": 167}, "structure": {"cell": {"a": 6.031, "b": 8.139, "c": 8.254}, "sites": [["Mg", "4a", 0.1242, 0.162, 0.3217], ["V", "4a", 0.2417, 0.7566, 0.4915], ["As", "4a", -0.0014, 0.076, 0.6909], ["O", "4a", -0.0009, 0.1507, 0.1058], ["O", "4a", 0.011, 0.3824, 0.8862], ["O", "4a", 0.0256, 0.2109, 0.5403], ["O", "4a", 0.2381, 0.6257, 0.7112], ["O", "4a", 0.2207, 0.0649, 0.8196]], "relaxed_in": "r²SCAN", "before_relaxation": {"source": "a calculated one from the Materials Project", "space_group": "P2_12_12_1", "cell": {"a": 6.243, "b": 8.183, "c": 8.468}, "sites": [["Mg", "4a", 0.116, 0.1546, 0.3187], ["V", "4a", 0.2374, 0.758, 0.4936], ["As", "4a", 0.016, 0.0904, 0.6806], ["O", "4a", 0.0036, 0.1538, 0.104], ["O", "4a", 0.0159, 0.402, 0.9112], ["O", "4a", 0.0817, 0.227, 0.5384], ["O", "4a", 0.2154, 0.6482, 0.7242], ["O", "4a", 0.2226, 0.0661, 0.817]]}}, "notes_on_the_results": {"notes": ["DFT reaches this structure both by itself and after a learned potential has taken the relaxation's first steps. No distortion of lower symmetry was looked for, except any that an order of spins or orbitals brings, so the crystal may be unstable against one.", "Through its 4 O, Mg shares an edge with 1 V, and corners with 2 V and 3 As. Through its 6 O, V shares edges with 1 Mg and 2 V, and corners with 2 Mg and 4 As. Through its 4 O, As shares corners with 3 Mg and 4 V.", "The formation energy is relative to hcp Mg, bcc V, black As (not its usual form) and O₂ molecules.", "No other structure of this formula was found to lie lower.", "In its magnetic order, a distortion shifts atoms by up to 0.03 Å, which is averaged out in the structure that is given.", "Without a U, the gap in r²SCAN of a compound with moments on an open d shell can be several times too narrow."]}, "run_times": {"relaxation_and_ground_state": ["The learned potential PET-OMat, first guess at the structure, which DFT may not use (32 atoms): 16 s on 4 vCPUs (AMD EPYC).", "r²SCAN single point, 3 runs (32 atoms): from 18 s (36 k-points, light settings) to 90 s (24 k-points, spin-polarised) on 4 vCPUs (Intel Xeon), summing to 2.8 min.", "r²SCAN single point, 28 runs (spin-polarised): from 14 s (32 atoms, 36 k-points, light settings) to 2.1 min (32 atoms, 108 k-points) on 16 vCPUs, summing to 22 min.", "r²SCAN relaxation, 5 runs (spin-polarised): from 37 s (32 atoms, 24 k-points, 7 steps) to 94 s (64 atoms, 24 k-points, 7 steps) on 16 vCPUs, summing to 4.8 min.", "r²SCAN single point with band energies, 2 runs (64 atoms, 54 k-points, spin-polarised): 3.5 min (bands at 30 k-points) and 3.8 min (bands at 76 k-points) on 16 vCPUs (AMD EPYC).", "Together these used 9.1 vCPU-hours."]}}